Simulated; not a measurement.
{"formula": "YPdGa3", "space_group": "Pnma", "property": "Bader charges", "method": {"name": "r²SCAN, with Bader's analysis of the density", "program": "our DFT code", "known_error": "In our tests on over 100 crystals, our DFT code's and VASP's mean charges of an element differed by 0.01 e in the median, and by about 0.3 e at most, in perchlorates, where our DFT code's match a calculation with all the electrons."}, "notes": ["Sites are numbered by element in the order of the structure's list, and are given only where an element's atoms differ by 0.05 e or more.", "A Bader charge is not an oxidation state: in a salt it's usually smaller, and in an alloy it also counts how the atoms share the space.", "Our own script averages the atoms' charges, and gives any maximum of the density on a bond between two like atoms of a non-metal or metalloid to those atoms.", "Electrons between the atoms, as in an electride, count as an atom's unless the density has a maximum there."], "caution": "The crystal's structure or ground state is in some doubt; see the notes after the results.", "values": {"mean_charges_e": {"Y": 1.61, "Pd": -1.09, "Ga": -0.17}, "charges_of_unlike_sites_e": {"Ga1": -0.02, "Ga2": -0.25, "Ga3": -0.25}, "mean_basin_volumes_Å3": {"Y": 16.5, "Pd": 20.2, "Ga": 18.7}}, "structure": {"cell": {"a": 8.216, "b": 4.219, "c": 10.692}, "sites": [["Y", "4c", 0.1951, 0.25, 0.0167], ["Pd", "4c", 0.0945, 0.25, 0.3556], ["Ga", "4c", 0.0708, 0.25, 0.5957], ["Ga", "4c", 0.367, 0.25, 0.7123], ["Ga", "4c", 0.3914, 0.25, 0.3144]], "relaxed_in": "r²SCAN", "starting_structure": "a calculated one from the Alexandria database"}, "ground_state": {"method": "r²SCAN", "program": "our DFT code", "energy_above_hull_meV_per_atom": 48, "magnetic_order": "none"}, "notes_on_the_results": {"notes": ["The remaining notes are on the crystal's structure and ground state.", "Another structure of this formula, one built by analogy in space group Cmcm, lies 44 meV per atom below the crystal."]}, "run_times": {"this_property": ["Our DFT code, r²SCAN single point with Bader charges (20 atoms, 240 k-points): 26 s on 16 vCPUs (Intel Xeon)."]}}